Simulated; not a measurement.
{"formula": "YCo2RuC", "space_group": "P4/mmm", "property": "Bader charges", "method": {"name": "r²SCAN, with Bader's analysis of the density", "program": "our DFT code", "known_error": "In our tests on over 100 crystals, our DFT code's and VASP's mean charges of an element differed by 0.01 e in the median, and by about 0.3 e at most, in perchlorates, where our DFT code's match a calculation with all the electrons."}, "notes": ["A Bader charge is not an oxidation state: in a salt it's usually smaller, and in an alloy it also counts how the atoms share the space.", "Our own script averages the atoms' charges, and gives any maximum of the density on a bond between two like atoms of a non-metal or metalloid to those atoms.", "Electrons between the atoms, as in an electride, count as an atom's unless the density has a maximum there.", "The remaining notes are on the crystal's structure and ground state.", "r²SCAN puts the magnetic metals Cr, Fe and Co too low in energy beside many of their compounds, so one that has been made can seem unstable, most of all where that element is among its competing phases.", "r²SCAN can give a metal moments that are too large, or that the real one lacks, and can choose the wrong order."], "structure": {"cell": {"a": 3.961, "c": 4.095}, "sites": [["Y", "1a", 0, 0, 0], ["Co", "2e", 0, 0.5, 0.5], ["Ru", "1c", 0.5, 0.5, 0], ["C", "1d", 0.5, 0.5, 0.5]], "relaxed_in": "r²SCAN", "starting_structure": "a calculated one from the Alexandria database"}, "values": {"mean_charges_e": {"Y": 1.6, "Co": 0.0, "Ru": -0.39, "C": -1.22}, "mean_basin_volumes_Å3": {"Y": 13.0, "Co": 12.7, "Ru": 16.9, "C": 8.9}}, "ground_state": {"method": "r²SCAN", "program": "our DFT code", "energy_above_hull_meV_per_atom": 146, "magnetic_order": "antiferromagnetic"}, "run_times": {"this_property": ["Our DFT code, r²SCAN single point with Bader charges (10 atoms, 648 k-points, spin-polarised): 2.1 min on 4 vCPUs (Intel Xeon)."]}}